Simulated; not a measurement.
{"material": "amorphous In₀.₈La₀.₂O₁.₅ on 4H-SiC", "family": "amorphous insulators on GaN and silicon carbide", "design": {"channel": "4H-SiC", "host": "In", "guest": "La", "share": 0.2, "nitrogen": 0}, "what": "one cell of amorphous In₀.₈La₀.₂O₁.₅", "formula": "In35La9O66", "method": "Quenched from the melt with the learned potential PET-MAD, which also gave the vibrations, and relaxed with its cell in r²SCAN (our DFT code). The gap with vibrations is from one snapshot, so its difference from the gap at rest is noisy. A gap is at Γ. It passes over one filled level for every 20 anions, and up to as many empty ones that are spread over fewer than ten atoms. The optical permittivity is from r²SCAN in VASP.", "check_against_measurements": {"summary": "Barriers for holes were compared with 18 photoemission values from three groups, mostly of simple oxides on GaN. A change of insulator within one group's values was 0.63 eV off, against 1.03 eV for predicting no change, but among the metal oxides alone it was hardly better than predicting no change. Barriers for electrons failed the same check (1.6 eV off, no better than no change), and oxynitrides, the interface's own dipole and the other properties are unchecked.", "properties": {"barrier for holes": {"bar": "missed, with an error in a change of 0.63 eV, where 0.5 was allowed and predicting no change gives 1.03", "least_change_taken_as_resolved": "0.65 eV"}}, "failed": {"barrier for electrons": "an error in a change of 1.63 eV, against a bar of 0.50 and 1.60 for predicting no change"}}, "known_limit": "Against 12 measured cases on GaN and SiC, ten of this method's conduction edges were within about 0.8 eV, as often high as low. MgO's was about 3 eV too low, and that of an oxide of Al and Ti 1.5 eV too high. So a change in the barrier for electrons between insulators was no better than predicting none.", "caveats": ["By our own rule, a cell is partly crystallised if its cations' strongest Bragg peak is over half a perfect crystal's. Glassy ones have 0.15 to 0.4 of it, and some lie between.", "The hybrid's gaps of these glasses can miss those of real films by about 2 eV either way. Silica's is 9.9 eV against a measured 8.9 (Afanas'ev and Stesmans, 2000), and MgO's barriers on GaN are 2.3 eV for holes and 0.1 for electrons, against a measured 1.2 and 2.8 (Supardan and colleagues, 2019)."], "quench_ps": 13.8, "partly_crystallised": false, "density_g_cm3": 6.469, "optical_permittivity_zz": 4.258, "gap_ev": {"r2scan": 1.745, "hse06": 2.677, "dielectric_dependent_pbe0": 3.266, "dielectric_dependent_pbe0_with_vibrations": 2.998}, "cations": {"In": {"anions_around": 5.171, "median_bond_angstrom": 2.139}, "La": {"anions_around": 6.667, "median_bond_angstrom": 2.482}}, "largest_force_left_ev_angstrom": 0.02, "structure_from_learned_potential": {"lattice_angstrom": [[11.729, 0.0, 0.0], [0.0, 11.729, 0.0], [0.0, 0.0, 11.729]], "sites_fractional": [["O", 0.5117, 0.6843, 0.0203], ["In", 0.2859, 0.8912, 0.2265], ["O", 0.953, 0.9232, 0.345], ["O", 0.7032, 0.2353, 0.7305], ["In", 0.3557, 0.3281, 0.9217], ["O", 0.9156, 0.3145, 0.9559], ["In", 0.5843, 0.5062, 0.0508], ["O", 0.3009, 0.069, 0.5011], ["O", 0.3039, 0.8181, 0.39], ["In", 0.0629, 0.0005, 0.7334], ["O", 0.0091, 0.6868, 0.6363], ["La", 0.4803, 0.122, 0.4108], ["O", 0.5453, 0.3035, 0.4599], ["In", 0.5679, 0.1731, 0.8336], ["O", 0.5074, 0.4767, 0.2352], ["O", 0.0034, 0.7169, 0.8667], ["O", 0.1228, 0.1649, 0.634], ["In", 0.8623, 0.7681, 0.7059], ["In", 0.1647, 0.6471, 0.2595], ["O", 0.4281, 0.8448, 0.5898], ["O", 0.6412, 0.9052, 0.0201], ["In", 0.2934, 0.9283, 0.8923], ["In", 0.6434, 0.7824, 0.1455], ["O", 0.4584, 0.9588, 0.2739], ["In", 0.6747, 0.5678, 0.7614], ["O", 0.1035, 0.8011, 0.1759], ["O", 0.1025, 0.4803, 0.7149], ["O", 0.6665, 0.0072, 0.7788], ["In", 0.3383, 0.6294, 0.007], ["In", 0.4184, 0.658, 0.632], ["O", 0.2456, 0.7011, 0.6469], ["O", 0.206, 0.5329, 0.9288], ["La", 0.0584, 0.2872, 0.7821], ["O", 0.9545, 0.5879, 0.0921], ["O", 0.8968, 0.8289, 0.0438], ["In", 0.9355, 0.5199, 0.6556], ["O", 0.2449, 0.232, 0.8222], ["La", 0.062, 0.4348, 0.0377], ["O", 0.6454, 0.1756, 0.2662], ["In", 0.9063, 0.802, 0.2184], ["O", 0.46, 0.9182, 0.8337], ["In", 0.007, 0.0609, 0.2441], ["In", 0.9964, 0.7945, 0.4825], ["O", 0.787, 0.6255, 0.6315], ["O", 0.795, 0.1093, 0.5155], ["O", 0.5747, 0.73, 0.2938], ["O", 0.2937, 0.5431, 0.3601], ["In", 0.8274, 0.5167, 0.2067], ["In", 0.773, 0.9607, 0.4163], ["O", 0.6453, 0.45, 0.893], ["O", 0.5288, 0.6689, 0.7655], ["O", 0.0851, 0.9273, 0.5619], ["O", 0.3201, 0.6963, 0.1775], ["In", 0.8552, 0.6551, 0.9604], ["La", 0.1833, 0.5197, 0.5258], ["O", 0.9014, 0.0926, 0.1116], ["O", 0.3653, 0.4869, 0.6081], ["O", 0.4706, 0.3196, 0.7848], ["O", 0.821, 0.8189, 0.5183], ["O", 0.7447, 0.8952, 0.2494], ["O", 0.4457, 0.174, 0.9766], ["O", 0.4017, 0.1963, 0.2305], ["La", 0.317, 0.379, 0.2388], ["In", 0.077, 0.8142, 0.9972], ["O", 0.7411, 0.7397, 0.8448], ["O", 0.6532, 0.4582, 0.6148], ["In", 0.1476, 0.6425, 0.7895], ["In", 0.2539, 0.876, 0.5611], ["In", 0.6171, 0.3483, 0.2911], ["O", 0.3297, 0.9693, 0.065], ["O", 0.7224, 0.6277, 0.0928], ["O", 0.1987, 0.3187, 0.4046], ["O", 0.9259, 0.3592, 0.1977], ["O", 0.6006, 0.9613, 0.4874], ["O", 0.477, 0.1271, 0.6585], ["In", 0.4369, 0.6225, 0.3106], ["In", 0.8026, 0.0848, 0.6882], ["In", 0.8152, 0.2496, 0.097], ["La", 0.7103, 0.6346, 0.4503], ["O", 0.7043, 0.3903, 0.132], ["O", 0.1303, 0.4748, 0.2197], ["O", 0.8539, 0.6628, 0.3099], ["La", 0.8258, 0.9946, 0.9453], ["O", 0.2219, 0.2915, 0.0648], ["O", 0.7442, 0.4505, 0.3657], ["O", 0.1093, 0.9675, 0.913], ["O", 0.9402, 0.128, 0.7959], ["O", 0.8551, 0.526, 0.8293], ["In", 0.3018, 0.1403, 0.6816], ["In", 0.5725, 0.7955, 0.8894], ["In", 0.5337, 0.959, 0.6695], ["In", 0.499, 0.3745, 0.6209], ["O", 0.0946, 0.6702, 0.4144], ["O", 0.4085, 0.4594, 0.0305], ["O", 0.0018, 0.1842, 0.3706], ["O", 0.8947, 0.9302, 0.7464], ["O", 0.6996, 0.1581, 0.9827], ["O", 0.2419, 0.7586, 0.9211], ["In", 0.0316, 0.3632, 0.34], ["In", 0.7868, 0.3518, 0.8403], ["O", 0.8894, 0.3486, 0.6841], ["O", 0.2472, 0.9741, 0.7249], ["In", 0.2822, 0.1339, 0.1072], ["La", 0.555, 0.0731, 0.1182], ["In", 0.1513, 0.15, 0.4573], ["In", 0.4876, 0.8422, 0.4131], ["O", 0.5087, 0.6606, 0.4788], ["La", 0.779, 0.3172, 0.5243], ["O", 0.184, 0.051, 0.2412], ["O", 0.9705, 0.4379, 0.4875]]}, "structure_after_r2scan": {"lattice_angstrom": [[12.048, 0.211, 0.367], [0.211, 11.598, -0.014], [0.367, -0.014, 11.633]], "sites_fractional": [["O", 0.5158, 0.6849, 0.0129], ["In", 0.3071, 0.8949, 0.2194], ["O", 0.9444, 0.9123, 0.3501], ["O", 0.7116, 0.2336, 0.7351], ["In", 0.3487, 0.3455, 0.9132], ["O", 0.9352, 0.323, 0.9608], ["In", 0.5901, 0.5079, 0.0574], ["O", 0.3023, 0.0634, 0.4944], ["O", 0.3132, 0.8157, 0.3835], ["In", 0.0565, 0.9919, 0.7289], ["O", 0.9882, 0.6985, 0.6535], ["La", 0.475, 0.1267, 0.3991], ["O", 0.4951, 0.3211, 0.4363], ["In", 0.5544, 0.1896, 0.8009], ["O", 0.5147, 0.4816, 0.2328], ["O", 0.0331, 0.6487, 0.9086], ["O", 0.126, 0.1692, 0.6279], ["In", 0.8272, 0.7727, 0.7008], ["In", 0.1713, 0.6576, 0.2654], ["O", 0.4227, 0.8496, 0.5831], ["O", 0.6393, 0.9168, 0.0182], ["In", 0.2813, 0.9207, 0.884], ["In", 0.6462, 0.7951, 0.146], ["O", 0.4664, 0.9587, 0.2586], ["In", 0.6667, 0.5488, 0.7651], ["O", 0.0876, 0.7935, 0.1774], ["O", 0.1014, 0.4771, 0.7155], ["O", 0.6517, 0.0045, 0.7643], ["In", 0.3526, 0.6275, 0.0031], ["In", 0.4146, 0.6691, 0.6385], ["O", 0.2412, 0.7106, 0.649], ["O", 0.2431, 0.5103, 0.9151], ["La", 0.06, 0.2821, 0.7851], ["O", 0.9413, 0.5955, 0.1103], ["O", 0.8962, 0.8199, 0.0387], ["In", 0.936, 0.5253, 0.6739], ["O", 0.2466, 0.2305, 0.8246], ["La", 0.0675, 0.4577, 0.0377], ["O", 0.6345, 0.1755, 0.2677], ["In", 0.9051, 0.7841, 0.2194], ["O", 0.4484, 0.9111, 0.8261], ["In", 0.0146, 0.0471, 0.2579], ["In", 0.9871, 0.7971, 0.4939], ["O", 0.7813, 0.6117, 0.6357], ["O", 0.7946, 0.1074, 0.5159], ["O", 0.5736, 0.7299, 0.2913], ["O", 0.2952, 0.5472, 0.356], ["In", 0.8208, 0.5151, 0.2167], ["In", 0.7676, 0.9611, 0.4132], ["O", 0.6401, 0.4319, 0.8991], ["O", 0.5395, 0.6766, 0.7524], ["O", 0.0831, 0.9294, 0.556], ["O", 0.322, 0.7058, 0.1729], ["In", 0.8515, 0.6513, 0.9643], ["La", 0.1826, 0.5156, 0.5228], ["O", 0.9245, 0.0893, 0.1213], ["O", 0.35, 0.5035, 0.6169], ["O", 0.4622, 0.3411, 0.7682], ["O", 0.8074, 0.8228, 0.5264], ["O", 0.7517, 0.8914, 0.2466], ["O", 0.4609, 0.1901, 0.9591], ["O", 0.3989, 0.1928, 0.2157], ["La", 0.3265, 0.3849, 0.2295], ["In", 0.0758, 0.7934, 0.9992], ["O", 0.7362, 0.7392, 0.8541], ["O", 0.6451, 0.4503, 0.607], ["In", 0.1696, 0.6243, 0.7922], ["In", 0.2508, 0.8771, 0.553], ["In", 0.619, 0.3519, 0.2978], ["O", 0.3131, 0.9734, 0.0526], ["O", 0.7183, 0.6292, 0.0987], ["O", 0.2008, 0.3214, 0.3978], ["O", 0.9374, 0.365, 0.2033], ["O", 0.5955, 0.9652, 0.4785], ["O", 0.4679, 0.131, 0.6487], ["In", 0.4363, 0.6281, 0.3125], ["In", 0.7991, 0.0744, 0.6907], ["In", 0.843, 0.2522, 0.1079], ["La", 0.6995, 0.6275, 0.4637], ["O", 0.7173, 0.3888, 0.1386], ["O", 0.1365, 0.4872, 0.217], ["O", 0.8428, 0.6573, 0.3261], ["La", 0.8474, 0.9979, 0.9566], ["O", 0.2249, 0.3001, 0.0668], ["O", 0.7423, 0.4397, 0.3755], ["O", 0.0931, 0.9447, 0.9052], ["O", 0.9375, 0.1249, 0.7929], ["O", 0.8391, 0.5217, 0.8408], ["In", 0.2948, 0.1389, 0.6756], ["In", 0.5728, 0.8062, 0.8878], ["In", 0.5263, 0.9586, 0.6617], ["In", 0.4855, 0.3925, 0.6007], ["O", 0.0969, 0.6756, 0.425], ["O", 0.4174, 0.4584, 0.0389], ["O", 0.0088, 0.1862, 0.3731], ["O", 0.8892, 0.9246, 0.7522], ["O", 0.7374, 0.1738, 0.9901], ["O", 0.2464, 0.7473, 0.9204], ["In", 0.0404, 0.3681, 0.3378], ["In", 0.7902, 0.3333, 0.8622], ["O", 0.8926, 0.35, 0.6978], ["O", 0.2386, 0.9737, 0.7203], ["In", 0.2747, 0.138, 0.109], ["La", 0.564, 0.0994, 0.0984], ["In", 0.1578, 0.15, 0.4485], ["In", 0.4896, 0.8473, 0.4069], ["O", 0.5027, 0.6522, 0.4787], ["La", 0.804, 0.3173, 0.5343], ["O", 0.1892, 0.0469, 0.2538], ["O", 0.9751, 0.4369, 0.4938]]}, "run_times": ["r²SCAN and HSE06 on the channel's crystal in our DFT code (8 atoms): 8 s on 16 vCPUs (Intel Xeon).", "melt, quench and vibrations of the glass with PET-MAD, 6 runs (110 atoms): 834 to 1,153 s each on 4 vCPUs (Intel Xeon).", "r²SCAN relaxation of the glass in our DFT code, 6 runs (110 atoms): 163 to 472 s each on 16 vCPUs (AMD EPYC, Intel Xeon).", "levels of the glass in our DFT code, once with HSE06 and twice with dielectric-dependent PBE0, 6 runs (110 atoms): 335 to 518 s each on 16 vCPUs (AMD EPYC).", "melt and quench of the insulator on the channel with PET-MAD, 10 runs (280 atoms): 1,301 to 2,198 s each on 16 vCPUs (AMD EPYC).", "r²SCAN relaxation of the stack in our DFT code, 10 runs (376 atoms): 198 to 679 s each on 16 vCPUs (AMD EPYC, Intel Xeon)."]}